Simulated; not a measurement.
{"formula": "La4O4BrCl3", "space_group": "P4mm", "property": "electric field gradients and quadrupole couplings", "method": {"name": "r²SCAN", "program": "dft", "known_error": "In our tests on 74 crystals, 83 quadrupole couplings of various elements lay typically 10% from the measured ones, and within 25% four times in five, though small ones can be far off."}, "notes": ["The gradients are for atoms at rest. Vzz is the tensor's principal value of largest size. A coupling is the size of eQVzz/h, for the isotope's tabulated quadrupole moment Q (Stone, IAEA, INDC(NDS)-0833, 2021). A site's number counts its element's sites in the structure's order.", "The remaining notes are on the crystal's structure and ground state.", "The gap in r²SCAN is typically 20 to 30% too narrow, by our tests."], "caution": "Some of these results are doubtful; see the notes after them.", "values": {"sites": {"La1": {"Vzz_1e21_V_per_m2": 7.64, "asymmetry": 0.0, "isotope": "139La", "quadrupole_coupling_size_MHz": 38.0, "highest_NQR_line_MHz": 8.15}, "La2": {"Vzz_1e21_V_per_m2": 5.28, "asymmetry": 0.0, "isotope": "139La", "quadrupole_coupling_size_MHz": 26.3, "highest_NQR_line_MHz": 5.64}, "La3": {"Vzz_1e21_V_per_m2": 6.57, "asymmetry": 0.0, "isotope": "139La", "quadrupole_coupling_size_MHz": 32.7, "highest_NQR_line_MHz": 7.02}, "La4": {"Vzz_1e21_V_per_m2": 9.61, "asymmetry": 0.0, "isotope": "139La", "quadrupole_coupling_size_MHz": 47.9, "highest_NQR_line_MHz": 10.3}, "O1": {"Vzz_1e21_V_per_m2": -0.139, "asymmetry": 0.62, "isotope": "17O", "quadrupole_coupling_size_MHz": 0.086, "highest_NQR_line_MHz": 0.024}, "O2": {"Vzz_1e21_V_per_m2": 0.22, "asymmetry": 0.98, "isotope": "17O", "quadrupole_coupling_size_MHz": 0.138, "highest_NQR_line_MHz": 0.037}, "Br": {"Vzz_1e21_V_per_m2": -0.7, "asymmetry": 0.0, "isotope": "79Br", "quadrupole_coupling_size_MHz": 5.26, "highest_NQR_line_MHz": 2.63}, "Cl1": {"Vzz_1e21_V_per_m2": -0.4, "asymmetry": 0.0, "Vzz_axis": "along c (towards a neighbouring La)", "isotope": "35Cl", "quadrupole_coupling_size_MHz": 0.786, "highest_NQR_line_MHz": 0.393}, "Cl2": {"Vzz_1e21_V_per_m2": -0.84, "asymmetry": 0.0, "Vzz_axis": "along c (towards a neighbouring La)", "isotope": "35Cl", "quadrupole_coupling_size_MHz": 1.66, "highest_NQR_line_MHz": 0.828}, "Cl3": {"Vzz_1e21_V_per_m2": -1.59, "asymmetry": 0.0, "Vzz_axis": "along c (towards a neighbouring La)", "isotope": "35Cl", "quadrupole_coupling_size_MHz": 3.15, "highest_NQR_line_MHz": 1.57}}}, "structure": {"cell": {"a": 4.124, "c": 14.239}, "sites": [["La", "1a", 0, 0, 0], ["La", "1a", 0, 0, 0.4871], ["La", "1b", 0.5, 0.5, 0.1696], ["La", "1b", 0.5, 0.5, 0.6571], ["O", "2c", 0.5, 0, 0.0855], ["O", "2c", 0.5, 0, 0.5727], ["Br", "1a", 0, 0, 0.7639], ["Cl", "1a", 0, 0, 0.2656], ["Cl", "1b", 0.5, 0.5, 0.3938], ["Cl", "1b", 0.5, 0.5, 0.9049]], "relaxed_in": "r²SCAN", "starting_structure": "a calculated one from the Materials Project"}, "ground_state": {"method": "r²SCAN", "program": "dft", "energy_above_hull_meV_per_atom": 3, "magnetic_order": "none"}, "notes_on_the_results": {"notes": ["By Löwdin's projections, Cl1's p orbital along the axis of Vzz holds 1.82 electrons, and the two across it 1.83 each on average; Cl2's p orbital along the axis of Vzz holds 1.83 electrons, and the two across it 1.83 each on average; Cl3's p orbital along the axis of Vzz holds 1.85 electrons, and the two across it 1.83 each on average. These counts move charge from anions to cations, so they compare only between sites with like neighbours, and to about 0.03 electron. In our tests an imbalance of under 0.2 electron followed the gradient poorly.", "Where the asymmetry is near 1, Vzz's sign and axis say little."]}, "run_times": {"this_property": ["r²SCAN single point with electric field gradients (12 atoms, 243 k-points): 23 s on 4 vCPUs (Intel Xeon).", "r²SCAN single point (12 atoms, 243 k-points): 30 s on 4 vCPUs (Intel Xeon).", "Together these used 3.5 vCPU-minutes."]}}